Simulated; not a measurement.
{"step": "Al(C2H5)(CH3O)* → Al(CH3O)* + C2H5*", "face": "Al₃Ta(110)", "about": "Part of a network of reactions for the thermal atomic layer deposition of Al3Ta on itself. The slab was cut from the crystal at rev-vdW-DF2's lattice (a = 3.846, c = 8.550 Å), and is 8.1 Å thick, with its lowest 57% of atoms held and Al outermost. In rev-vdW-DF2 it had the lowest surface energy of 23 endings of 9 low-index faces that aren't polar, each in its smallest cell, at chemical potentials midway between those of the film's equilibria with its two neighbouring solids. In rev-vdW-DF2's tests of this slab with Cl, CO and an adatom, a finer k-mesh than the energies' moved an energy of adsorption by up to 0.01 eV (0.7%), a wider cell (where the site was the same) by 0.01 eV (0.6%), and more held layers by 0.04 eV (2.3%), where the percentages are of those energies' mean size.", "method": "Plane-wave PAW DFT in our DFT code. rev-vdW-DF2 made the structures and vibrations, from starts that learned potentials proposed, and r²SCAN+rVV10, optB88-vdW and RPBE are single points on those structures. optB88-vdW is close kin to rev-vdW-DF2, so their agreement shows little, and RPBE has no dispersion, so it binds large fragments too weakly. A star marks what is adsorbed. Each fragment is alone in its cell on a clean face, where a film that grows is crowded and rough. Energies are electronic, with no zero-point energy unless they say so. The slab is Al66Ta18, with its lowest 48 atoms held, in a cell of 1.40 nm² by 25 Å, with a dipole correction. Its k-mesh is 2×2 shifted for structures and 3×3 for energies, which are extrapolated from a Gaussian smearing of 0.2 eV. Each energy had a search for lower electronic states. rev-vdW-DF2's also tested for a magnet, and the other methods have spin only where it found one. Wavenumbers are with the slab held still, so by the reduced mass the stretch of a bond to one of its atoms is too low, by up to about half where that atom is much the lighter. Reactants and products are each at their lowest found, and apart, from runs that aren't among those timed here. Atoms count as bonded within 1.22 times the sum of their covalent radii plus 0.1 Å, and hollows of different stacking aren't told apart.", "search": "The learned potential PET-MAD began 18 scans and 40 guesses with the bonds half made, and refined the lowest, which it also tried at 24 other places. Another learned potential climbed from 32 copies of the lowest tops. DFT tried 1 of the lowest paths, and a lower one may exist. Moves between sites and conformers are taken to be faster than the step. One calculator jumped between all these structures, which is the likely cause of any warning on its trajectory's energy.", "known_errors": ["Against 15 barriers of small molecules on Ru, Rh, Ir and NiAl, derived from measurements (three are those of functionals that match molecular beams, one of them RPBE), the mean absolute error was 0.41 eV (46% of the mean size) in rev-vdW-DF2, 0.50 (55%) in r²SCAN+rVV10, 0.35 (39%) in optB88-vdW and 0.16 (18%) in RPBE. On average rev-vdW-DF2 put the 7 from the gas 0.56 eV (77%) too low, the 5 splittings on the surface 0.29 eV (31%) too low and the 3 recombinations 0.28 eV (22%) too high. In rev-vdW-DF2, 29 differences between them of over 0.2 eV (0.87 on average) were 58% off, and 86% had the right sign. So rev-vdW-DF2 missed our pass mark (0.2 eV and 25%, with differences under 50% off and 85% right in sign). RPBE met it. Trends between faces are barely tested. No measured case had a halogen, a precursor or a large ligand, or was on Mo or a silicide.", "In all 26 whole reactions that were checked against tabulated enthalpies (of metal halides, carbonyls and RuO₄), all four methods put the way from the gaseous precursor to the film too far uphill, by a mean 1.6 to 1.9 eV a molecule (47% to 57% of the mean size). Their spread doesn't show this error, and how it's shared among the steps is unknown.", "A random 162 steps were searched again on PET-MAD alone, about three times as hard and from another seed. In rev-vdW-DF2 its top was over 0.1 eV lower (about 14% of a typical barrier) in 24, and that much higher in 11. Only 10 of the lower ones were converged saddles that lead to the products, and those were at most 0.5 eV lower.", "As a test of the program alone, VASP made r²SCAN+rVV10 single points on the same structures for 1099 steps of smaller fragments without spin. Its barriers differed from our DFT code's by a mean 0.004 eV (0.6% of their mean size), and by at most 0.03."], "outcome": "The top is a saddle that was converged on DFT's forces, with a negative curvature along its mode. DFT relaxations from its two sides gave the structures before and after it. Those could stop at 0.05 eV/Å, so either may be a shelf and no true minimum.", "top_above_the_reactants_eV": {"rev-vdW-DF2": 0.98, "r²SCAN+rVV10": 1.04, "optB88-vdW": 1.02, "RPBE": 1.15, "range": "0.17 eV, 16% of their mean size (0.06 eV without RPBE)"}, "reaction_energy_eV": {"rev-vdW-DF2": 0.84, "r²SCAN+rVV10": 1.02, "optB88-vdW": 0.83, "RPBE": 0.86, "range": "0.19 eV, 21% of their mean size (0.19 eV without RPBE)", "signs": "agree"}, "rates": {"about": "By transition-state theory, at kT/h over the highest in free energy of the top and the two sides, with no tunnelling, diffusion or count of equivalent paths. Where two fragments meet, a constant is per site, and is to be multiplied by both coverages. The adsorbate's atoms vibrate harmonically on a rigid slab, with imaginary modes and those under 50 cm⁻¹ raised to that, which understates the entropy of what is loosely bound.", "°C": [200, 300, 400], "forward": {"rev-vdW-DF2_zero_point_change_to_the_top_eV": -0.04, "rev-vdW-DF2_prefactor_over_the_top_at_300_°C_per_s": "1.1e+12", "log10_rate_constant_per_s": {"rev-vdW-DF2": [2.0, 3.8, 5.0], "r²SCAN+rVV10": [1.4, 3.3, 4.6], "optB88-vdW": [1.6, 3.4, 4.7], "RPBE": [0.3, 2.3, 3.8], "range": [1.7, 1.5, 1.2], "range_without_RPBE": [0.6, 0.5, 0.4]}}, "backward": {"rev-vdW-DF2_zero_point_change_to_the_top_eV": -0.02, "rev-vdW-DF2_prefactor_over_the_top_at_300_°C_per_s": "1.7e+12", "log10_rate_constant_per_s": {"rev-vdW-DF2": [10.9, 11.2, 11.3], "r²SCAN+rVV10": [12.3, 12.3, 12.3], "optB88-vdW": [10.5, 10.8, 11.0], "RPBE": [9.4, 9.9, 10.3], "range": [2.9, 2.4, 2.0], "range_without_RPBE": [1.8, 1.5, 1.3]}}}, "in_rev-vdW-DF2": {"apart": {"Al(C2H5)(CH3O)*": "Al to 4 Al and 1 Ta; O to 1 Al", "Al(CH3O)*": "Al to 4 Al and 1 Ta; O to 1 Al", "C2H5*": "C to 1 Al"}, "along_the_path": {"before": {"eV_against_the_top_on_the_structures_mesh": -0.99, "parting_Al1–C2_Å": 1.98, "bonded": "Al to 4 Al and 1 Ta; O to 1 Al"}, "top": {"eV_against_the_top_on_the_structures_mesh": 0.0, "parting_Al1–C2_Å": 2.45, "bonded": "Al to 4 Al and 1 Ta; C to 1 Al; O to 1 Al"}, "after": {"eV_against_the_top_on_the_structures_mesh": -0.17, "parting_Al1–C2_Å": 3.47, "bonded": "Al to 4 Al and 1 Ta; C to 1 Al; O to 1 Al"}}, "at_the_top": {"bonds_to_the_slab_Å": {"Al1–Ta(s)": [2.61], "Al1–Al(s)": [2.72, 2.76, 2.85, 2.88], "C2–Al(s)": [2.15], "O13–Al(s)": [1.93]}, "own_bonds_Å": {"Al1–C2": 2.45, "Al1–H3": 2.02, "C2–C5": 1.53, "Al1–O13": 1.86, "C9–O13": 1.43}, "bader_charge_e": -0.74, "bader_charges_e": {"Al1": 1.02, "C2": -0.66, "C5": 0.01, "C9": 0.48, "O13": -1.46}, "work_function_eV": {"clean": 4.01, "with_it": 3.58}, "d_band_centre_of_the_bonded_atoms_when_clean_eV": 0.47, "largest_move_of_a_slab_atom_Å": 0.21, "wavenumbers_cm-1": "51i 10 51 81 100 118 149 187 190 235 240 274 348 379 459 481 891 952 988 1014 1132 1151 1176 1257 1340 1349 1422 1433 1433 1446 1447 2635 2899 2918 2922 2949 2972 2989 3005", "structure_Å": "Al1 0.00 0.00 1.27; C2 1.51 -1.63 2.30; H3 0.99 -0.79 2.85; H4 0.99 -2.51 2.71; C5 2.95 -1.55 2.82; H6 3.00 -1.50 3.92; H7 3.52 -2.44 2.52; H8 3.48 -0.67 2.42; C9 -1.96 -1.53 3.05; H10 -2.95 -1.05 3.06; H11 -1.37 -1.15 3.90; H12 -2.08 -2.62 3.14; O13 -1.29 -1.22 1.82; Ta(s) 0.00 0.02 -1.35; Al(s) 1.44 -2.04 0.19; Al(s) -1.37 2.22 0.05; Al(s) -1.44 -2.04 0.08; Al(s) 1.37 2.21 0.11"}}, "run_times": ["a search for a fragment's poses with the learned potential PET-MAD (97 atoms): 664 s on 16 vCPUs (AMD EPYC).", "a search for a step's saddles with the learned potential PET-MAD (97 atoms): 1,209 s on 16 vCPUs (AMD EPYC).", "rev-vdW-DF2 search for a saddle and its ends in our DFT code, with the learned potential PET-MAD choosing the steps, 2 runs (97 atoms): 515 to 680 s each on 16 vCPUs (AMD EPYC).", "rev-vdW-DF2 relaxation of a slab in our DFT code (84 atoms): 35 s on 16 vCPUs (AMD EPYC).", "rev-vdW-DF2 single point on a slab in our DFT code, with a search for lower electronic states, 3 runs (84 to 97 atoms): 18 to 290 s each on 16 vCPUs (AMD EPYC).", "r²SCAN+rVV10 single point on a slab in our DFT code, with a search for lower electronic states, 2 runs (84 to 97 atoms): 126 to 165 s each on 16 vCPUs (AMD EPYC).", "optB88-vdW single point on a slab in our DFT code, with a search for lower electronic states, 2 runs (84 to 97 atoms): 29 to 88 s each on 16 vCPUs (AMD EPYC, Intel Xeon).", "RPBE single point on a slab in our DFT code, with a search for lower electronic states, 2 runs (84 to 97 atoms): 28 to 116 s each on 16 vCPUs (AMD EPYC, Intel Xeon).", "searches for saddles and their ends with a learned potential, and not DFT (97 atoms): 35 s on one shared H100.", "rev-vdW-DF2 force constants of an adsorbate by finite differences in our DFT code, 3 runs (97 atoms): 730 to 2,630 s each on 16 vCPUs (Intel Xeon)."]}